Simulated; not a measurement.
{"formula": "Ti4AgGaC2", "space_group": "P6_3/mmc", "property": "magnetic ground state among collinear orders", "method": {"name": "r²SCAN", "program": "dft", "known_error": "On metals with no moment on V to Ni or in an f shell in our tests, it told rightly whether a magnet has a net moment or is an antiferromagnet in 4 of 7, gave moments to 7 of 18 that have no magnetic order, and made weak magnets' moments several times too large. Its competing phases and elements may have used any of our builds. Put on one zero, their energies agreed within 0.13 meV per atom in nine of ten, but about one magnetic run in fifty ended in another state."}, "notes": ["The moments are spins alone, and a site's is that within a sphere whose radius is about 0.4 of its atom's shortest bond.", "A label such as Ti2 counts that element's sites, in the structure's order."], "caution": "Some of these results are doubtful; see the notes after them.", "values": {"magnetic_order": "ferromagnetic", "kind_of_order_is_decided_in_this_method": false, "net_moment_μB_per_formula_unit": 0.59, "magnetisation_T": 0.062, "site_moments_μB": {"Ti2": 0.11, "Ag": 0.08}, "spin_polarisation_at_fermi_level_percent": -24, "list_of_orders": [{"order": "parallel spins", "energy_meV_per_magnetic_atom": 0}, {"order": "no moments", "energy_meV_per_magnetic_atom": 3.5}]}, "structure": {"cell": {"a": 3.054, "c": 27.463}, "sites": [["Ti", "4e", 0, 0, 0.1699], ["Ti", "4f", "1/3", "2/3", 0.0862], ["Ag", "2a", 0, 0, 0], ["Ga", "2c", "1/3", "2/3", 0.25], ["C", "4f", "1/3", "2/3", 0.6279]], "relaxed_in": "r²SCAN", "starting_structure": "a calculated one, made by putting other elements into a structure from the Materials Project or the Crystallography Open Database and relaxing it with the learned potential PET-OMat"}, "ground_state": {"method": "r²SCAN", "program": "dft", "energy_above_hull_meV_per_atom": 49}, "notes_on_the_results": {"notes": ["By their coarse meshes of k-points, the list's energies can be several meV off.", "The polarisation is averaged over about 0.1 eV, and is negative since it favours the minority spin.", "The magnetic order is undecided, since a rougher run with opposed spins, which are slight within the atomic spheres, ended near or below parallel spins and wasn't followed up. The values are for the lowest of the other states. DFT often gives a metal weak moments that the real one lacks, so this one's may not be real.", "No state is clearly lower than this one, of those found from seven collinear starts. The list's distances and energies, per magnetic atom, are from rougher runs with fewer k-points, on the structure relaxed from parallel spins. With the two compared states relaxed and with the full k-points, the best other state lies 4.9 meV per magnetic atom higher. One rougher run, whose opposed spins are slight within the atomic spheres, ended 0.3 meV per magnetic atom above parallel spins, and isn't counted among the other states. So parallel spins may lead by less or not at all. The atoms that count as magnetic here are half of the Ti and all of the Ag."]}}